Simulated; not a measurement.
{"formula": "CsCdCmTe3", "space_group": "Cmcm", "property": "refractive index and optical absorption", "method": {"name": "r²SCAN+rVV10 by independent particles, moved to HSE06's gap, without excitons, local fields, phonons or spin–orbit coupling", "program": "dft", "known_error": "We have no test on magnets, and in our tests on 54 other crystals with direct gaps over 1.2 eV, it missed the refractive index measured below the gap by 3% on average."}, "notes": ["In a magnet one shift for all transitions is crude, and those within an ion's own shell, which colour many such crystals, are missing. If p, d or f levels of Cm and Te form a band edge, spin–orbit coupling mixes them, which can brighten a weak or forbidden transition, though not one that parity forbids, and can shrink the spread between polarisations. r²SCAN+rVV10 misplaces the f levels of Cm, so the transitions from or to them are unreliable.", "The onsets share the error of HSE06's gap. We have no test on such magnets, and in our tests on four magnetic dioxides of actinides HSE06 missed the measured gap by 0.3 eV on average.", "The remaining notes are on the crystal's structure and ground state.", "Nearly all the compounds of Cm from which the hull is built are copies of like elements' compounds, so a missing competing phase is likelier than usual.", "The gap in r²SCAN+rVV10 is typically 20 to 30% too narrow, by our tests.", "With spin–orbit coupling a gap in r²SCAN+rVV10 is usually too narrow, so it needn't be nearer the real one than the gap without.", "r²SCAN+rVV10 can choose the wrong magnetic order, or give one to a crystal that really has none."], "caution": "Some of these results are doubtful; see the notes after them.", "structure": {"cell": {"a": 4.55, "b": 16.683, "c": 11.915}, "sites": [["Cs", "4c", 0, 0.2524, 0.25], ["Cd", "4c", 0, 0.5408, 0.25], ["Cm", "4a", 0, 0, 0], ["Te", "4c", 0, 0.9358, 0.25], ["Te", "8f", 0, 0.3734, 0.5486]], "relaxed_in": "r²SCAN+rVV10", "starting_structure": "a guess, made by putting other elements into another crystal's structure, with its cell estimated from like compounds, by learned potentials and a fit to DFT's volumes"}, "values": {"refractive_index_at_long_wavelengths": 2.56, "electronic_permittivity": 6.56, "refractive_index_at_589_nm": 2.86, "refractive_index_at_589_nm_by_polarisation": {"along a": 2.95, "along b": 2.68, "along c": 2.94}, "birefringence_at_long_wavelengths": 0.165, "birefringence_at_589_nm": 0.268, "abbe_number": null, "onset_of_direct_absorption_at_1_per_μm_eV": 2.46, "onset_above_band_gap_eV": 0.18, "onset_of_direct_absorption_at_10_per_μm_eV": 2.76, "direct_absorption_at_589_nm_per_μm": 0, "efficiency_of_an_ideal_solar_cell_0.5_μm_thick_by_direct_absorption_percent": 12.2}, "ground_state": {"method": "r²SCAN+rVV10", "program": "dft", "energy_above_hull_meV_per_atom": 0, "magnetic_order": "antiferromagnetic"}, "notes_on_the_results": {"notes": ["Every transition is moved up by 0.33 eV, which makes the least direct gap 2.35 eV, as in HSE06. The band gap in HSE06 is 2.28 eV, and without phonons nothing is absorbed between the two.", "The transition across r²SCAN+rVV10's least direct gap is weak: its Kane energy 2|p|²/m is 0.02 eV, as a mean over polarisations (0.07 along a, 0.00 along b and 0.00 along c). That is summed over the 2 transitions within about 0.03 eV of the lowest. The first transition at that point whose mean Kane energy is 1 eV or more lies 0.21 eV higher.", "Some polarisation reaches 1 per μm at 2.43 eV, and at 2.55 eV all of them do, a spread of 0.12 eV. By axis, it is first reached at 2.43 eV along a, 2.55 eV along b and 2.50 eV along c.", "Up to 9 eV, the mean ε₂, smoothed by 0.1 eV, has peaks of 9.3 at 4.0 eV, 8.9 at 4.6 eV and 9.6 at 5.4 eV.", "The mean index rises by 0.4263 from 656 to 486 nm, for an Abbe number of 4.4, which doesn't count, since the crystal absorbs at or near those wavelengths.", "Sunlight (AM1.5G) offers 9.2 mA/cm² above the band gap of 2.28 eV, of which a film 500 nm thick on a mirror, with no reflection at its front, absorbs 6.7 by direct transitions. With only the radiative loss of a perfect absorber with that gap, a film's efficiency would be 12.2%.", "Spin–orbit coupling, which is left out, narrows the band gap by an estimated 0.39 eV, and may move the onsets by as much. The absorption at 589 nm could then be much stronger. A solar cell's efficiency could be far from this one.", "The remaining notes are on the crystal's structure and ground state.", "The ground state's band edges weren't searched for again with spin–orbit coupling, so its gap with that may be too wide."]}, "run_times": {"this_property": ["HSE06 single point with band energies (24 atoms, 8 k-points, bands at 5 k-points, spin-polarised): 17 min on 32 vCPUs (Intel Xeon).", "PBEsol+U single point (24 atoms, 4 k-points, spin-polarised): 15 s on 4 vCPUs (AMD EPYC).", "HSE06 single point (24 atoms, 8 k-points, spin-polarised): 8.3 min on 32 vCPUs (Intel Xeon).", "r²SCAN+rVV10 single point with independent-particle optics, 2 runs (24 atoms, 48 k-points, spin-polarised): 6.2 min (1 k-point for the optics, 98 empty bands) and 96 min (200 empty bands, k·p interpolation between the k-points) on 16 vCPUs.", "Together these used 41 vCPU-hours."]}}